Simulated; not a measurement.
{"formula": "SnOF2", "space_group": "Pca2_1", "property": "relaxed structure and formation energy", "method": {"name": "r²SCAN+rVV10", "program": "dft", "known_error": "On layered crystals in our tests, it missed measured formation enthalpies by 0.08 eV per atom and volumes by 1.9% on average; but in 131 F-rich crystals, r²SCAN+rVV10, mostly without a U, made every volume smaller than the measured one, by 6% on average. Its competing phases and elements may have used any of our builds. Put on one zero, their energies agreed within 0.13 meV per atom in nine of ten, but about one magnetic run in fifty ended in another state."}, "notes": ["The values with spin–orbit coupling rest on a further run, with no atom moved. All the others leave it out.", "The hull is built from a list of measured and predicted phases of these elements, in the same method. Most of those were relaxed by a learned potential and then loosely by DFT, which in a few left the potential's cell as it was.", "A label such as F1 counts that element's sites, in the structure's order.", "The formation energy is relative to grey Sn, O₂ molecules and F₂ molecules.", "Our list of phases has no other structure of this formula, so none was compared.", "The gap of a halide in r²SCAN+rVV10 is typically 25 to 35% too narrow, by our tests."], "caution": "Some of these results are doubtful; see the notes after them.", "structure": {"cell": {"a": 5.159, "b": 7.509, "c": 5.164}, "sites": [["Sn", "4a", 0.0125, 0.1674, 0], ["O", "4a", 0.1461, 0.0628, 0.3478], ["F", "4a", 0.1701, 0.3881, 0.0748], ["F", "4a", 0.1811, 0.7407, 0.1782]], "relaxed_in": "r²SCAN+rVV10", "before_relaxation": {"source": "a calculated one from the Open Quantum Materials Database", "space_group": "Pca2_1", "cell": {"a": 5.151, "b": 7.332, "c": 5.149}, "sites": [["Sn", "4a", 0.0126, 0.1726, 0], ["O", "4a", 0.1442, 0.0652, 0.3482], ["F", "4a", 0.1781, 0.4017, 0.0547], ["F", "4a", 0.179, 0.732, 0.1737]]}}, "values": {"formation_energy_eV_per_atom": -2.313, "energy_above_hull_meV_per_atom": 90, "cohesive_energy_eV_per_atom": 4.34, "band_gap_eV": 2.99, "gap_is_direct": true, "least_direct_gap_eV": 2.99, "density_g_per_cm3": 5.73, "volume_Å3_per_atom": 12.5, "magnetic_order": "none", "formation_energy_with_spin_orbit_eV_per_atom": -2.307, "band_gap_with_spin_orbit_eV": 3.0, "least_direct_gap_with_spin_orbit_eV": 3.0, "dimensions_of_bonding": 2, "is_polar": true, "nearest_neighbours_Å": {"Sn–F": 1.89, "Sn–O": 2.07}, "neighbours": {"Sn": "3 F (1 at 1.89 and 2 at 2.06 Å) and 3 O (1 at 2.07 and 2 at 2.08 Å) [SnF₃O₃ octahedron, angles 77 to 103°]", "O": "3 Sn (1 at 2.07 and 2 at 2.08 Å)", "F1": "1 Sn at 1.89 Å", "F2": "2 Sn at 2.06 Å (131° apart)"}, "shortest_distances_of_other_pairs_Å": {"Sn–Sn": 3.56}, "lowest_mixture_of_other_formulas": [{"formula": "SnF4", "space_group": "I4/mmm", "share_of_atoms": 0.625, "formation_energy_eV_per_atom": -2.673, "structure_is_from": "the Materials Project"}, {"formula": "SnO2", "space_group": "P4_2/mnm", "share_of_atoms": 0.375, "formation_energy_eV_per_atom": -1.953, "structure_is_from": "the Materials Project"}], "energy_above_that_mixture_meV_per_atom": 90}, "measured": ["Measured on SnOF2 (cubic): density 4.77 g/cm³."], "notes_on_the_results": {"notes": ["DFT reaches this structure both by itself and after a learned potential has taken the relaxation's first steps. No distortion of lower symmetry was looked for, except any that an order of spins or orbitals brings, so the crystal may be unstable against one.", "In a separate calculation of its elastic constants at 0 K, a strain lowered the structure's energy, so it came out mechanically unstable. These values are for it undistorted.", "Through its 3 O and 3 F, Sn shares corners with 8 Sn (Sn–O/F–Sn 118 to 131°).", "The strongest bonds, judged by their lengths, form layers, and the shortest contact between those is F–F at 2.70 Å.", "No moments survive from a start with parallel spins.", "The band gap is direct, at Γ."]}, "run_times": {"relaxation_and_ground_state": ["The learned potential PET-MAD, first guess at the structure, which DFT may not use (16 atoms): 15 s on 4 vCPUs (AMD EPYC).", "r²SCAN+rVV10 single point, 3 runs (16 atoms): from 10 s (36 k-points) to 25 s (75 k-points, spin-polarised) on 4 vCPUs (AMD EPYC), summing to 54 s.", "r²SCAN+rVV10 relaxation, 2 runs (16 atoms): 10 s (75 k-points, 8 steps) and 16 s (200 k-points, 2 steps) on 16 vCPUs (AMD EPYC).", "r²SCAN+rVV10 relaxation, 2 runs (16 atoms, 36 k-points, 6 steps): 17 to 18 s each on 4 vCPUs (AMD EPYC).", "r²SCAN+rVV10 single point with band energies (16 atoms, 75 k-points, bands at 91 k-points): 10 s on 16 vCPUs (AMD EPYC).", "r²SCAN+rVV10 single point with band energies (16 atoms, 75 k-points, bands at 12 k-points): 15 s on 4 vCPUs (AMD EPYC).", "r²SCAN+rVV10+SOC single point with band energies (16 atoms, 36 k-points, bands at 12 k-points): 10 s on 16 vCPUs (AMD EPYC).", "Together these used 20 vCPU-minutes."]}}